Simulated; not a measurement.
{"formula": "BaTiS3", "space_group": "P6_3/mmc", "property": "plasma frequency and Fermi velocity", "method": {"name": "r²SCAN", "program": "The DFT code and BoltzTraP2 26.3.1", "known_error": "In our tests on 28 metals, its plasma frequencies missed the measured ones by 13% in the median and were mostly too high, most of all in the magnets Fe and FeSn, at 1.7 and 2.6 times the measured."}, "notes": ["BoltzTraP2 interpolated the bands from 1200 irreducible k-points. The sums over the Fermi surface are at 300 K, without spin–orbit coupling. The plasma frequency is Drude's, unscreened. All electrons are taken to have one mean free path λ, which isn't calculated. Correlations that make electrons heavier are left out.", "The remaining notes are on the crystal's structure and ground state.", "A real form can lie above another if it is made at high pressure or temperature. DFT can also misrank two forms, as r²SCAN puts rutile above anatase, and hcp Co above bcc."], "caution": "Some of these results are doubtful; see the notes after them.", "structure": {"cell": {"a": 6.78, "c": 5.844}, "sites": [["Ba", "2c", "1/3", "2/3", 0.25], ["Ti", "2a", 0, 0, 0], ["S", "6h", 0.8351, 0.6702, 0.25]], "relaxed_in": "r²SCAN", "starting_structure": "a calculated one from the Materials Project"}, "values": {"plasma_frequency_eV": 0.49, "rms_fermi_velocity_1e5_m_per_s": 2.13, "resistivity_times_mean_free_path_1e-16_ohm_m2": 475, "lowest_plasma_frequency_eV": 0.47, "highest_plasma_frequency_eV": 0.53, "resistivity_times_mean_free_path_along_best_axis_1e-16_ohm_m2": 437, "resistivity_times_mean_free_path_along_worst_axis_1e-16_ohm_m2": 495}, "measured": ["The measured band gap is 0.27 eV, for light polarised along c, at an unstated temperature, by infrared transmission, on a single crystal, taken here to be of the form with space group P6_3/mmc (Zhao et al., arXiv:2204.03680, 2022).", "A measured gap includes the effects of vibrations and of spin–orbit coupling, which usually narrow it, and an optical one is lower again by the exciton's binding. Where the gap is indirect, a value that isn't said to be direct or indirect may be the lowest direct gap."], "ground_state": {"method": "r²SCAN", "program": "dft", "energy_above_hull_meV_per_atom": 13, "magnetic_order": "none"}, "notes_on_the_results": {"notes": ["A gap has been measured in this crystal, though the bands that are used here have none. So it may really be no metal, and the results hold only for the calculated state.", "The plasma frequency is 0.47 eV in the ab plane and 0.53 along c, with a root mean square of 0.49.", "The resistivity times λ is 495 × 10⁻¹⁶ Ω m² in the ab plane and 437 along c, with a harmonic mean of 475.", "A check of the slopes at some points suggests that the interpolation makes the plasma frequency about 5% too low.", "In this method it has few carriers, whose number rests on a slight overlap of the bands, so these figures are only rough.", "The remaining notes are on the crystal's structure and ground state.", "The crystal lies 13 meV per atom above another structure of this formula, one from Alexandria in space group Cc.", "The ground state's bands, in r²SCAN, touch or overlap only slightly, and that functional can close a real gap."]}, "run_times": {"this_property": ["r²SCAN single point with band energies (10 atoms, 252 k-points, bands at 40 k-points): 13 s on 4 vCPUs (AMD EPYC).", "r²SCAN single point with band energies, 8 runs (10 atoms, 252 k-points): from 4 s (bands at 84 k-points) to 22 s (bands at 1,200 k-points) on 16 vCPUs (AMD EPYC), summing to 81 s.", "BoltzTraP2, band interpolation and Boltzmann transport, 5 runs (10 atoms, 5 bands): from 2 s (40 irreducible k-points) to 14 s (1,200 irreducible k-points) on 4 vCPUs (AMD EPYC), summing to 25 s.", "Together these used 24 vCPU-minutes."]}}